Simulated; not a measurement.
{"formula": "ScZrN", "space_group": "P-6m2", "property": "phonon-limited electrical resistivity", "method": {"name": "Harmonic phonons and their coupling to the electrons by linear response in r²SCAN, without spin–orbit coupling, and then the Boltzmann equation, whose result our own script scales to the converged plasma energy", "program": "dft", "known_error": "In our tests it gave 0.35 to 1.6 times the measured resistivities of 37 compounds, and typically 0.85 times."}, "notes": ["The mesh of phonons stands for a supercell 16 Å wide. The electrons' smearing of 0.4 eV, with which the phonons were calculated, can hide a weak charge-density wave. For the sums over the Fermi surface, the phonons and their coupling were interpolated onto a much denser mesh.", "The resistivity that is given without an axis is the inverse of the conductivity's mean over directions, the mean free path is a mean too, and the plasma energy a root mean square.", "The wire is a square one along the best of three directions at right angles, whose walls scatter every electron diffusely. Wires in other directions may differ: in our two tests on cubic metals, they gave up to 7% more in NiAl, and about twice as much in ReO₃.", "In our tests on 20 superconductors, λ in r²SCAN was typically 1.5 times the value inferred from experiment."], "values": {"resistivity_300K_microohm_cm": 48, "resistivity_by_axis_300K_microohm_cm": {"a": 36, "c": 160}, "resistivity_rise_300K_percent_per_K": 0.38, "resistivity_77K_microohm_cm": 7.8, "resistivity_of_8nm_wire_along_best_of_three_axes_300K_microohm_cm": 64, "current_weighted_mean_free_path_300K_nm": 10, "drude_lifetime_300K_fs": 22, "electronic_thermal_conductivity_by_wiedemann_franz_300K_W_per_m_K": 15, "plasma_energy_eV": 2.2, "plasma_energy_by_axis_eV": {"a": 2.5, "c": 1.4}, "root_mean_square_fermi_speed_1e6_m_per_s": 0.31, "states_of_both_spins_at_fermi_level_per_eV_per_atom": 0.3, "electron_phonon_coupling_lambda": 0.32, "transport_electron_phonon_coupling": 0.28, "phonon_energy_below_which_half_of_the_transport_coupling_lies_meV": 13, "phonon_energy_below_which_half_of_the_resistivity_at_77K_lies_meV": 8.8}, "structure": {"cell": {"a": 3.188, "c": 10.854}, "sites": [["Sc", "2g", 0, 0, 0.2371], ["Zr", "1c", "1/3", "2/3", 0], ["Zr", "1d", "1/3", "2/3", 0.5], ["N", "2i", "2/3", "1/3", 0.1308]], "relaxed_in": "r²SCAN", "starting_structure": "a calculated one from the Alexandria database"}, "ground_state": {"method": "r²SCAN", "program": "dft", "energy_above_hull_meV_per_atom": 86, "magnetic_order": "none"}, "notes_on_the_results": {"notes": ["In μΩ cm, the resistivity is 1207 times the transport coupling, λ_tr, over the square of the plasma energy in eV, times 0.92 for how fully 300 K excites the phonons, and times 0.72 for the rest: the current favours the states that scatter least, and the bands change within kT of the Fermi level. The rise with temperature and the value at 77 K are by Ziman's formula, which at 77 K lay 10 to 80% above the full Boltzmann equation in our tests.", "The mean free path isn't scaled to the converged plasma energy, and its convergence with the mesh for the Fermi surface wasn't checked. With an eighth of the points on the mesh for the Fermi surface, the resistivity comes out within 1%, and the wire's differs by under 1%. The full mesh's density of states is within 3% of the converged one. There were 2 runs, in which the phonons' mesh, the k-points and the Fermi surface's mesh stood for supercells of the following widths. At 13, 38 and 89 Å, the softest phonons depended much on their interpolation, and λ was 0.32. The run at 16, 32 and 96 Å gave this result."]}, "run_times": {"this_property": ["r²SCAN single point, 2 runs (6 atoms): 5 s (147 k-points) and 6 s (1,280 k-points) on 4 vCPUs.", "r²SCAN relaxation (6 atoms, 576 k-points, 3 steps): 8 s on 4 vCPUs (AMD EPYC 9R45).", "r²SCAN DFPT electron–phonon coupling with its ground state, Boltzmann resistivity and Eliashberg equations, 2 runs (6 atoms): 4.3 min (400 k-points, 50-point q-mesh, 10,800-point fine k- and q-mesh) and 19 min (864 k-points, 32-point q-mesh, 10,976-point fine k- and q-mesh) on 60 vCPUs (Intel Xeon).", "Together these used 23 vCPU-hours."]}}